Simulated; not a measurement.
{"formula": "LiMnSc4S8", "space_group": "Cm", "property": "vacancy", "of": {"defect": "S vacancy", "site": ["S", "2a", 0.6339, 0, 0.8767], "charge": 0}, "method": {"name": "r²SCAN supercell, relaxed in a fixed cell", "program": "dft", "known_error": "In 25 pure metals the vacancy's energy was 0.3 eV from the measured one on average and up to 1.1 eV off, and five vacancies other than O's in compounds with a gap were 0.2 to 1.1 eV too low; no alloy or metallic compound was checked, and of magnetic compounds only two oxides, whose O vacancies were 0.3 and 0.9 eV too high."}, "notes": ["It is in a ferromagnetic supercell of 84 atoms that repeats every 13.0 Å.", "In the compound the chemical potential of S is at most its element's, and wherever it is lower, the vacancy costs less by as much.", "Only the neutral defect was calculated, though in a crystal with a gap a charged one may cost less.", "An element's sites are numbered in the order in which the structure lists them.", "The remaining notes are on the crystal's structure and ground state.", "r²SCAN can choose the wrong magnetic order, or give one to a crystal that really has none."], "caution": "The crystal's structure or ground state is in some doubt; see the notes after the results.", "structure": {"cell": {"a": 13.045, "b": 7.47, "c": 7.347, "beta": 123.89}, "sites": [["Li", "2a", 0, 0, 0], ["Mn", "2a", 0.3627, 0, 0.6267], ["Sc", "2a", 0.3737, 0, 0.1187], ["Sc", "2a", 0.7604, 0, 0.2714], ["Sc", "4b", 0.1331, 0.2401, 0.6404], ["S", "2a", 0.1264, 0, 0.3953], ["S", "2a", 0.1409, 0, 0.8895], ["S", "2a", 0.6162, 0, 0.3829], ["S", "2a", 0.6339, 0, 0.8767], ["S", "4b", 0.3698, 0.2266, 0.859], ["S", "4b", 0.3885, 0.2238, 0.4123]], "relaxed_in": "r²SCAN", "starting_structure": "a calculated one from the Alexandria database"}, "values": {"formation_energy_with_its_atom_put_in_its_element_eV": 0.85, "the_same_with_no_atom_moved_eV": 3.6, "element_as": "orthorhombic S₈ (space group Fddd)", "change_of_net_moment_muB": 2.0}, "ground_state": {"method": "r²SCAN", "program": "dft", "energy_above_hull_meV_per_atom": 81, "magnetic_order": "ferromagnetic"}, "notes_on_the_results": {"notes": ["Of the sites that DFT relaxed, the cheapest is S4. In the unrelaxed cell, electrons or holes crowd the bands, for which our own rough estimate has taken 0.12 eV off. Without such corrections, relaxing gains 2.87 eV.", "Relaxing moves the nearest atoms: 3 Sc by 0.30 to 1.93 Å outwards. The distances that shorten by 0.4 Å or more, to under 3.6 Å, are 1 Li–Sc from 4.45 to 2.87 Å, 2 S–Sc from 4.24 to 2.65 Å and 1 S–Sc from 4.49 to 2.82 Å.", "The crystal's gap in r²SCAN is 0.34 eV, and the vacancy leaves 2.0 electrons in it, about 0.2 eV above the valence band. In so small a cell, the vacancy's energy can lie 0.5 eV from a lone one's.", "A learned potential (PET-OMat) gave DFT its first guesses, and looked for other minima only at other sites. From the undistorted crystal, DFT reached the same energy. Also relaxed: S1, 0.59 eV higher (its largest move is Li's 0.61 Å, its shortest new contact is Mn–S at 2.45 Å and its highest filled level lies about 0.2 eV above the valence band); S5, 0.70 eV higher (its largest move is Li's 0.63 Å and its highest filled level lies about 0.2 eV above the valence band); S2, 1.22 eV higher (its largest move is Sc's 0.41 Å and its highest filled level lies about 0.2 eV above the valence band). Further sites were relaxed only with that potential, which can't rule out S6 and S3.", "The remaining notes are on the crystal's structure and ground state.", "The crystal's relaxation began in space group R3m with 14 atoms in the primitive cell, and didn't keep that symmetry.", "Without a U, the gap in r²SCAN of a compound with moments on an open d shell can be several times too narrow."]}, "run_times": {"this_property": ["The learned potential PET-OMat, relaxations of a supercell with a vacancy (83 atoms, 6 defect positions): 65 s on 16 vCPUs (AMD EPYC).", "r²SCAN relaxation in a fixed cell, 9 runs (6 k-points, spin-polarised): from 1.8 min (83 atoms, 6 steps) to 5.5 min (83 atoms, 20 steps) on 16 vCPUs (Intel Xeon), summing to 27 min.", "r²SCAN single point, 15 runs (spin-polarised): from 14 s (28 atoms, 18 k-points) to 2.5 min (83 atoms, 3×3×3 k-mesh) on 16 vCPUs, summing to 15 min.", "Together these used 12 vCPU-hours.", "Its runs, timed or not, include those on the perfect crystal, but not any shared ones behind its element's energy."]}}